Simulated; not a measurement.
{"formula": "Fe2TaAl", "space_group": "Fm-3m", "property": "electronic permittivity and Born charges", "method": {"name": "HSE06 perturbation theory, with the ions held, on the structure from r²SCAN", "program": "dft", "known_error": "In our tests of HSE06 on 19 crystals without moments, the electronic permittivity was typically 2% from the measured one, and at worst 35% too low."}, "notes": ["The indices and the reflectance, at normal incidence, hold well below the gap and above the vibrations, and the polarisability is by Clausius and Mossotti's relation.", "The structure's stability wasn't tested in HSE06.", "The values leave out spin–orbit coupling.", "The remaining notes are on the crystal's structure and ground state.", "In an intermetallic compound, boride, carbide or silicide of a transition metal, the gap in r²SCAN can be too wide as well as too narrow."], "caution": "Some of these results are doubtful; see the notes after them.", "structure": {"cell": {"a": 5.865}, "sites": [["Fe", "8c", 0.25, 0.25, 0.25], ["Ta", "4a", 0, 0, 0], ["Al", "4b", 0.5, 0.5, 0.5]], "relaxed_in": "r²SCAN", "starting_structure": "a calculated one from the Open Quantum Materials Database"}, "values": {"electronic_permittivity": 19.5, "refractive_index": 4.41, "principal_refractive_indices": [4.413, 4.413, 4.413], "birefringence": 0.0, "reflectance_below_the_gap": 0.398, "electronic_polarisability_Å3_per_formula_unit": 10.4, "electronic_permittivity_tensor": [[19.5, 0, 0], [0, 19.5, 0], [0, 0, 19.5]], "born_charges_e": [{"site": "Fe", "mean": -4.8}, {"site": "Ta", "mean": 6.82}, {"site": "Al", "mean": 2.78}]}, "ground_state": {"method": "r²SCAN", "program": "dft", "energy_above_hull_meV_per_atom": 0, "magnetic_order": "none"}, "notes_on_the_results": {"notes": ["Where the gap without exact exchange is narrow or closed, as it is here, HSE06's electronic permittivity can be far off."]}, "run_times": {"this_property": ["HSE06 single point (4 atoms, 6×6×6 k-mesh): 7 s on 16 vCPUs (AMD EPYC).", "HSE06 DFPT permittivity and Born charges with their ground state (4 atoms, 6×6×6 k-mesh, further k-points of its own for the field's response): 18 s on 16 vCPUs (AMD EPYC).", "Together these used 6.7 vCPU-minutes."]}}